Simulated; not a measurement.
{"formula": "BaS3", "space_group": "P2_12_12", "property": "effective masses", "method": {"name": "r²SCAN+rVV10 without spin–orbit coupling or phonons, as the bare bands' conductivity masses, averaged over each edge's carriers at 300 K", "program": "The DFT code and BoltzTraP2 26.3.1", "known_error": "In our tests against HSE06 with spin–orbit coupling, r²SCAN's mean masses were 8% off for the electrons of 12 semiconductors and 13% off for the holes of nine, which were mostly too light."}, "notes": ["A carrier's mass is the harmonic mean over directions.", "The distance to the next band is the least at one k-point, among the states within 0.1 eV of the edge.", "Coordinates of k are in the reciprocal axes of the conventional cell.", "The remaining notes are on the crystal's structure and ground state.", "A real form can lie above another if it is made at high pressure or temperature. DFT can also misrank two forms, as r²SCAN puts rutile above anatase, and hcp Co above bcc.", "The gap in r²SCAN+rVV10 is typically 20 to 30% too narrow, by our tests."], "structure": {"cell": {"a": 8.424, "b": 9.987, "c": 5.043}, "sites": [["Ba", "2a", 0, 0, 0.0142], ["Ba", "2b", 0, 0.5, 0.9727], ["S", "4c", 0.1861, 0.2092, 0.5925], ["S", "4c", 0.2447, 0.0076, 0.5308], ["S", "4c", 0.2499, 0.2491, 0.9857]], "relaxed_in": "r²SCAN+rVV10", "starting_structure": "a calculated one from the Materials Project"}, "values": {"electron_mass_mₑ": 0.46, "electron_masses_by_direction_mₑ": {"along b": 0.23, "along c": 0.58, "along a": 2.2}, "electron_density_of_states_mass_mₑ": 0.64, "effective_density_of_conduction_states_at_300_K_per_cm3": 1.3e+19, "conduction_bottom_at": "zone-boundary point k = (0, 0, 0.5)", "distance_to_the_next_conduction_band_eV": 0.22, "hole_mass_mₑ": 2.0, "hole_masses_by_direction_mₑ": {"along b": 1.5, "along c": 1.7, "along a": 4.0}, "hole_density_of_states_mass_mₑ": 4.2, "effective_density_of_valence_states_at_300_K_per_cm3": 2.1e+20, "valence_top_at": "near k = (0.42, 0, 0.5)", "distance_to_the_next_valence_band_eV": 0.0}, "ground_state": {"method": "r²SCAN+rVV10", "program": "dft", "energy_above_hull_meV_per_atom": 59, "magnetic_order": "none"}, "notes_on_the_results": {"notes": ["The remaining notes are on the crystal's structure and ground state.", "The crystal lies 59 meV per atom above another structure of this formula, one from the Materials Project in space group P-42_1m."]}, "run_times": {"this_property": ["r²SCAN+rVV10 single point with band energies, 6 runs (16 atoms, 24 k-points): from 9 s (bands at 36 k-points) to 28 s (bands at 320 k-points) on 16 vCPUs (AMD EPYC), summing to 2.1 min.", "r²SCAN+rVV10 single point with band energies (16 atoms, 24 k-points, bands at 1 k-point): 9 s on 4 vCPUs (AMD EPYC).", "BoltzTraP2, band interpolation and Boltzmann transport (16 atoms, 6 bands, 716 irreducible k-points): 21 s on 4 vCPUs (AMD EPYC).", "Together these used 35 vCPU-minutes."]}}